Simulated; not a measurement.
{"formula": "CaSc5Zn6", "space_group": "Immm", "property": "electric field gradients and quadrupole couplings", "method": {"name": "r²SCAN", "program": "dft", "known_error": "In our tests on 74 crystals, 83 quadrupole couplings of various elements lay typically 10% from the measured ones, and within 25% four times in five, though small ones can be far off."}, "notes": ["The gradients are for atoms at rest. Vzz is the tensor's principal value of largest size. A coupling is the size of eQVzz/h, for the isotope's tabulated quadrupole moment Q (Stone, IAEA, INDC(NDS)-0833, 2021). A site's number counts its element's sites in the structure's order."], "caution": "Some of these results are doubtful; see the notes after them.", "structure": {"cell": {"a": 4.791, "b": 6.714, "c": 14.331}, "sites": [["Ca", "2a", 0, 0, 0], ["Sc", "2d", 0.5, 0, 0.5], ["Sc", "4i", 0, 0, 0.3294], ["Sc", "4j", 0.5, 0, 0.1604], ["Zn", "4h", 0, 0.2195, 0.5], ["Zn", "8l", 0, 0.2657, 0.1728]], "relaxed_in": "r²SCAN", "starting_structure": "a calculated one from the Alexandria database"}, "values": {"sites": {"Ca": {"Vzz_1e21_V_per_m2": -0.58, "asymmetry": 0.66, "isotope": "43Ca", "quadrupole_coupling_size_MHz": 0.577, "highest_NQR_line_MHz": 0.118}, "Sc1": {"Vzz_1e21_V_per_m2": 2.45, "asymmetry": 0.51, "Vzz_axis": "along b", "isotope": "45Sc", "quadrupole_coupling_size_MHz": 13.0, "highest_NQR_line_MHz": 2.71}, "Sc2": {"Vzz_1e21_V_per_m2": 0.56, "asymmetry": 0.76, "Vzz_axis": "along b", "isotope": "45Sc", "quadrupole_coupling_size_MHz": 2.99, "highest_NQR_line_MHz": 0.602}, "Sc3": {"Vzz_1e21_V_per_m2": -1.0, "asymmetry": 0.77, "Vzz_axis": "along b", "isotope": "45Sc", "quadrupole_coupling_size_MHz": 5.32, "highest_NQR_line_MHz": 1.07}, "Zn1": {"Vzz_1e21_V_per_m2": 1.35, "asymmetry": 0.32, "isotope": "67Zn", "quadrupole_coupling_size_MHz": 3.97, "highest_NQR_line_MHz": 1.17}, "Zn2": {"Vzz_1e21_V_per_m2": 0.62, "asymmetry": 0.16, "isotope": "67Zn", "quadrupole_coupling_size_MHz": 1.83, "highest_NQR_line_MHz": 0.548}}}, "ground_state": {"method": "r²SCAN", "program": "dft", "energy_above_hull_meV_per_atom": 25, "magnetic_order": "none"}, "notes_on_the_results": {"notes": ["At Ca, Zn1 and Zn2, a coarser mesh of k-points may change the gradient by up to a quarter, or by 0.04 × 10²¹ V/m² where it is small."]}, "run_times": {"this_property": ["r²SCAN single point with electric field gradients, 2 runs (12 atoms): 10 s (432 k-points) and 20 s (960 k-points) on 16 vCPUs (AMD EPYC)."]}}